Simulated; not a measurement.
{"material": "amorphous SiO₂/largely crystalline HfO₂ with an oxide layer of 75% Sr and 25% Nb", "family": "dipole layers between amorphous silica and largely crystalline hafnia", "design": {"dopant": "Nb", "codopant": "Sr", "share": 75}, "added_cations_1e14_per_cm2": {"Nb": 1.81, "Sr": 5.44}, "method": "Learned potentials made this structure. NEP89 quenched the two films, and PET-MAD relaxed them, and then, with every mass set to 25 u, melted the middle of the stack at 5000 K, held it at 3200 K for 4.5 ps, cooled it to 1400 K in 9 ps and then to 100 K, and relaxed it. r²SCAN at 500 eV (PAW, Γ point, dipole correction) then relaxed it for up to 12 steps, towards 0.12 eV/Å. Atoms tagged 0 stayed where the potentials put them, and those tagged 2 moved as one body. The undoped stacks' and crystalline oxides' values were calculated beforehand in the DFT code, with the same PAW files. A threshold shift is the vacuum step of a blank, which is the same stack with a layer of HfO₂, less this stack's.", "check_against_measurements": "This method missed its check: for six elements, differences between mean shifts were 0.32 V off, where 0.25 was allowed and predicting no change gives 0.44. That supports a large change's direction, and not its size. The other quantities are unchecked. No measured shift was compared for Nb. Measured with Sr alone, in other stacks: the most negative of five caps of unknown dose (Kirsch et al., Applied Physics Letters, 2008), whose shifts were 0.25 to 0.6 V in size (Sivasubramani et al., VLSI Symposium 2007).", "limits": "There is no silicon channel, gate metal or fixed charge, and the layer was put at the interface by hand. The potentials have no explicit long-range electrostatics. PET-MAD's energies favour large dipoles more than r²SCAN's do, so it probably exaggerates differences between layers. The slab's free faces can set its gap. The melt's height is fixed by an assumed volume for each oxide, which the added thickness mostly repeats.", "note": "This is one small glass. Its step scatters from glass to glass by 0.6 to 1.2 V, depending on the layer, so only the mean of many is a prediction. A state's shares are as the DFT code divides it among the atoms, and another division would give other shares.", "zero_of_the_shifts": "The blank only adds HfO₂ to HfO₂, which should shift nothing, yet its vacuum step lies 0.26 ± 0.05 V from that of the stack with no layer, for an unknown cause. So the zero of these shifts is unsure by about that much, and those from the blank were mostly more negative than the measured ones.", "threshold_shift_of_all_cells_V": {"mean": -0.974, "standard_error": 0.083, "cells": 128, "mean_from_the_stack_with_no_layer": -0.709}, "r2SCAN": {"vacuum_step_hafnia_less_silica_eV": -0.961, "slab_gap_eV": 3.751, "highest_filled_state_shares": {"Si": 0.0, "O": 0.95, "Hf": 0.02, "Sr": 0.02, "Nb": 0.01}, "lowest_empty_state_shares": {"Si": 0.01, "O": 0.32, "Hf": 0.04, "Sr": 0.01, "Nb": 0.63}, "threshold_shift_V": -0.639, "largest_force_left_eV_per_angstrom": 0.108, "dopants": {"Nb": {"effective_coordination_number": 4.25, "oxygen_bond_angstrom": 1.905, "share_of_its_oxygens_on_Si": 0.2, "share_of_its_oxygens_on_Hf": 0.6}, "Sr": {"effective_coordination_number": 5.02, "oxygen_bond_angstrom": 2.501, "share_of_its_oxygens_on_Si": 0.46, "share_of_its_oxygens_on_Hf": 0.5}}, "Si_O_Si_bridges": 44, "oxygens_on_one_Si": 8, "O_O_bonds": 0}, "structure_from_the_learned_potentials": {"cell_angstrom": [10.5, 10.5, 29.0], "elements": "Si Si Si Si O Si O O O O O O O O Si O Si O O O O Si Si O Si O Si Si O Si O Si O O Si O O Si Si O Si O O O Si O Si O O O O O O O O Si O O O Si O O O O O O Si O O O Si O O O O Hf Hf Hf O O Hf O Hf O Hf O O Hf O O Hf Hf O O Hf Hf O O Hf Hf O O O O Hf O O Hf O Hf O O Hf O O O O O O O Hf O O O O Hf Hf O O O O O Hf Hf O O O O O O O O Hf Hf O O Sr O Sr O Sr O Nb Sr Sr O Nb O O Sr O O O", "tags": "1011010101001010100110011001000000101001000111001101111100101101010111101222222221111221111221211111112211122121212122121112112122111222121222221111111111111111111", "positions_angstrom": [[5.145, 9.84, 11.894], [0.029, 0.477, 6.19], [3.317, 3.75, 11.637], [1.867, 1.5, 10.077], [0.359, 4.674, 5.551], [9.516, 2.605, 10.904], [9.82, 3.483, 7.573], [8.54, 1.611, 11.698], [0.684, 6.24, 7.761], [4.508, 0.453, 12.954], [0.181, 1.954, 5.539], [3.672, 9.9, 7.842], [10.097, 7.316, 10.086], [10.15, 7.222, 5.562], [4.884, 3.876, 9.451], [7.643, 7.976, 5.64], [10.326, 6.05, 9.096], [6.54, 6.491, 7.438], [8.519, 3.264, 5.27], [4.624, 10.159, 10.35], [0.777, 8.638, 11.764], [5.299, 6.483, 8.45], [2.772, 0.63, 7.241], [7.763, 5.172, 13.327], [8.317, 10.476, 11.592], [7.267, 3.893, 7.492], [9.726, 9.904, 8.711], [8.367, 6.59, 13.807], [4.418, 3.445, 7.941], [9.18, 8.419, 6.066], [9.658, 9.838, 5.391], [4.358, 3.107, 6.371], [4.987, 6.878, 5.359], [2.139, 1.494, 8.469], [0.654, 4.794, 11.652], [1.559, 10.446, 6.399], [2.046, 0.08, 10.884], [0.732, 6.16, 6.131], [6.57, 6.749, 5.85], [5.23, 7.985, 9.045], [3.713, 6.039, 6.022], [9.44, 8.628, 7.686], [3.912, 6.239, 7.626], [5.603, 2.771, 10.29], [4.11, 9.118, 9.234], [4.869, 8.367, 12.348], [8.556, 4.02, 8.447], [9.779, 0.637, 7.635], [4.476, 3.922, 12.695], [0.295, 6.17, 12.361], [2.232, 6.563, 5.629], [0.282, 1.864, 10.247], [5.689, 5.331, 9.488], [9.151, 10.038, 12.901], [8.524, 3.246, 9.834], [10.116, 7.464, 11.707], [7.074, 5.351, 5.199], [8.817, 5.601, 8.77], [10.064, 3.636, 12.043], [9.993, 3.36, 5.962], [0.592, 4.94, 10.038], [2.711, 2.3, 11.18], [3.708, 4.437, 5.674], [0.72, 9.544, 9.121], [3.584, 1.677, 6.282], [2.025, 4.431, 12.358], [7.146, 3.866, 5.868], [3.515, 4.449, 10.195], [2.816, 8.288, 9.871], [8.841, 10.052, 10.078], [1.562, 9.118, 10.397], [5.812, 2.971, 5.637], [2.245, 8.13, 18.156], [0.725, 6.626, 23.748], [7.729, 6.626, 23.741], [4.228, 0.007, 22.27], [5.977, 2.672, 23.371], [7.728, 0.009, 22.272], [5.978, 4.142, 21.978], [9.48, 6.671, 21.785], [9.477, 2.671, 23.377], [4.946, 2.208, 15.694], [2.498, 1.439, 19.705], [9.255, 3.234, 18.932], [0.883, 1.129, 16.358], [5.979, 6.67, 21.785], [9.478, 4.142, 21.987], [3.791, 9.476, 18.12], [0.826, 3.224, 16.7], [4.234, 5.544, 20.193], [7.701, 4.304, 18.295], [7.728, 5.257, 22.268], [7.724, 3.819, 23.798], [2.427, 0.544, 17.865], [0.728, 5.259, 22.273], [9.309, 6.857, 19.714], [4.136, 2.514, 19.295], [7.71, 5.415, 20.07], [8.629, 0.025, 14.877], [0.576, 4.285, 18.382], [8.692, 7.544, 12.438], [9.53, 5.673, 18.038], [2.474, 1.423, 21.788], [2.477, 9.395, 21.987], [9.735, 1.391, 19.603], [1.06, 2.815, 19.646], [2.325, 5.27, 18.117], [0.726, 0.009, 22.274], [5.98, 1.419, 21.788], [5.896, 6.751, 19.631], [2.474, 6.673, 21.79], [7.604, 4.864, 16.311], [4.228, 5.258, 22.269], [9.627, 8.469, 18.694], [4.229, 6.624, 23.743], [8.341, 9.383, 16.453], [9.477, 9.394, 21.982], [4.228, 3.817, 23.796], [4.065, 0.072, 20.107], [5.978, 9.391, 21.981], [5.794, 1.352, 19.574], [7.88, 0.412, 19.923], [6.632, 2.685, 18.404], [0.727, 1.377, 23.748], [7.516, 7.984, 19.93], [7.737, 9.34, 18.344], [2.478, 2.671, 23.374], [5.924, 5.405, 18.1], [7.726, 9.068, 23.798], [0.724, 9.069, 23.799], [9.716, 1.688, 15.026], [0.692, 5.843, 20.091], [2.629, 6.652, 19.528], [2.476, 7.922, 23.375], [4.228, 9.066, 23.797], [0.728, 3.819, 23.801], [0.786, 0.249, 20.228], [7.728, 1.376, 23.747], [4.353, 7.966, 19.424], [4.227, 1.375, 23.742], [2.478, 4.144, 21.984], [9.477, 1.422, 21.791], [5.978, 7.92, 23.371], [9.477, 7.92, 23.371], [4.354, 9.667, 16.183], [6.741, 10.287, 11.743], [5.311, 6.207, 13.037], [6.488, 7.761, 17.618], [9.546, 4.062, 14.887], [5.86, 10.312, 18.313], [0.139, 7.934, 16.581], [9.62, 6.533, 14.803], [4.621, 0.615, 14.998], [4.198, 3.884, 17.261], [6.261, 2.424, 12.513], [0.318, 9.944, 15.325], [6.456, 6.411, 16.26], [2.611, 1.026, 15.053], [7.094, 7.296, 14.628], [1.333, 0.191, 13.271], [10.02, 0.749, 17.792], [4.874, 5.909, 15.6], [6.705, 0.526, 14.597]]}, "structure_after_r2SCAN": {"cell_angstrom": [10.5, 10.5, 29.0], "elements": "Si Si Si Si O Si O O O O O O O O Si O Si O O O O Si Si O Si O Si Si O Si O Si O O Si O O Si Si O Si O O O Si O Si O O O O O O O O Si O O O Si O O O O O O Si O O O Si O O O O Hf Hf Hf O O Hf O Hf O Hf O O Hf O O Hf Hf O O Hf Hf O O Hf Hf O O O O Hf O O Hf O Hf O O Hf O O O O O O O Hf O O O O Hf Hf O O O O O Hf Hf O O O O O O O O Hf Hf O O Sr O Sr O Sr O Nb Sr Sr O Nb O O Sr O O O", "tags": "1011010101001010100110011001000000101001000111001101111100101101010111101222222221111221111221211111112211122121212122121112112122111222121222221111111111111111111", "positions_angstrom": [[5.117, 9.901, 11.863], [0.029, 0.477, 6.19], [3.284, 3.767, 11.637], [1.854, 1.49, 10.071], [0.359, 4.674, 5.551], [9.5, 2.574, 10.887], [9.82, 3.483, 7.573], [8.491, 1.592, 11.647], [0.684, 6.24, 7.761], [4.548, 0.582, 12.874], [0.181, 1.954, 5.539], [3.672, 9.9, 7.842], [10.151, 7.329, 10.04], [10.15, 7.222, 5.562], [4.872, 3.874, 9.453], [7.643, 7.976, 5.64], [10.329, 6.042, 9.084], [6.54, 6.491, 7.438], [8.519, 3.264, 5.27], [4.641, 10.199, 10.302], [0.79, 8.637, 11.751], [5.299, 6.483, 8.45], [2.772, 0.63, 7.241], [7.749, 5.304, 13.211], [8.296, 10.451, 11.579], [7.267, 3.893, 7.492], [9.726, 9.904, 8.711], [8.305, 6.746, 13.682], [4.418, 3.445, 7.941], [9.18, 8.419, 6.066], [9.658, 9.838, 5.391], [4.358, 3.107, 6.371], [4.987, 6.878, 5.359], [2.139, 1.494, 8.469], [0.627, 4.791, 11.625], [1.559, 10.446, 6.399], [2.086, 0.074, 10.864], [0.732, 6.16, 6.131], [6.57, 6.749, 5.85], [5.239, 7.988, 9.04], [3.713, 6.039, 6.022], [9.44, 8.628, 7.686], [3.912, 6.239, 7.626], [5.593, 2.776, 10.296], [4.12, 9.124, 9.229], [4.72, 8.454, 12.327], [8.556, 4.02, 8.447], [9.779, 0.637, 7.635], [4.449, 3.944, 12.684], [0.185, 6.15, 12.327], [2.232, 6.563, 5.629], [0.252, 1.797, 10.241], [5.672, 5.332, 9.494], [9.163, 10.092, 12.896], [8.52, 3.248, 9.831], [10.106, 7.489, 11.655], [7.074, 5.351, 5.199], [8.817, 5.601, 8.77], [10.075, 3.597, 12.021], [9.993, 3.36, 5.962], [0.583, 4.917, 10.015], [2.622, 2.332, 11.202], [3.708, 4.437, 5.674], [0.726, 9.566, 9.123], [3.584, 1.677, 6.282], [2.01, 4.506, 12.344], [7.146, 3.866, 5.868], [3.494, 4.437, 10.182], [2.828, 8.285, 9.853], [8.84, 10.025, 10.072], [1.579, 9.117, 10.387], [5.812, 2.971, 5.637], [2.214, 8.357, 18.04], [0.696, 6.838, 23.596], [7.7, 6.838, 23.589], [4.199, 0.219, 22.119], [5.949, 2.884, 23.219], [7.699, 0.221, 22.12], [5.949, 4.354, 21.826], [9.451, 6.883, 21.634], [9.448, 2.883, 23.226], [4.922, 2.343, 15.686], [2.469, 1.667, 19.565], [9.247, 3.466, 18.777], [0.873, 1.329, 16.266], [5.95, 6.882, 21.633], [9.45, 4.355, 21.835], [3.757, 9.686, 18.013], [0.825, 3.441, 16.573], [4.206, 5.751, 20.035], [7.682, 4.514, 18.136], [7.7, 5.469, 22.116], [7.695, 4.031, 23.646], [2.393, 0.767, 17.723], [0.699, 5.471, 22.122], [9.279, 7.063, 19.569], [4.12, 2.719, 19.151], [7.682, 5.619, 19.915], [8.599, 0.239, 14.802], [0.554, 4.516, 18.245], [8.646, 7.651, 12.287], [9.51, 5.9, 17.878], [2.446, 1.635, 21.636], [2.448, 9.607, 21.835], [9.71, 1.623, 19.462], [1.039, 3.044, 19.506], [2.292, 5.515, 17.963], [0.697, 0.221, 22.122], [5.951, 1.632, 21.636], [5.87, 6.952, 19.485], [2.445, 6.886, 21.638], [7.576, 5.063, 16.155], [4.199, 5.47, 22.118], [9.602, 8.682, 18.58], [4.201, 6.836, 23.592], [8.312, 9.553, 16.331], [9.448, 9.606, 21.83], [4.2, 4.029, 23.644], [4.022, 0.277, 19.954], [5.95, 9.604, 21.829], [5.772, 1.558, 19.428], [7.856, 0.617, 19.781], [6.649, 2.887, 18.293], [0.698, 1.589, 23.597], [7.483, 8.193, 19.792], [7.704, 9.542, 18.222], [2.449, 2.883, 23.222], [5.897, 5.599, 17.946], [7.697, 9.28, 23.647], [0.696, 9.281, 23.647], [9.743, 1.88, 14.859], [0.664, 6.041, 19.944], [2.606, 6.87, 19.393], [2.448, 8.134, 23.223], [4.2, 9.278, 23.646], [0.699, 4.032, 23.649], [0.759, 0.474, 20.069], [7.699, 1.589, 23.596], [4.335, 8.174, 19.289], [4.198, 1.587, 23.591], [2.449, 4.356, 21.833], [9.448, 1.634, 21.64], [5.949, 8.132, 23.219], [9.448, 8.133, 23.22], [4.315, 9.834, 16.07], [6.742, 10.196, 11.723], [5.263, 6.277, 12.918], [6.461, 7.956, 17.479], [9.571, 4.268, 14.784], [5.833, 10.524, 18.176], [0.114, 8.114, 16.472], [9.554, 6.758, 14.681], [4.546, 0.8, 14.911], [4.137, 4.103, 17.124], [6.316, 2.529, 12.538], [0.338, 10.144, 15.279], [6.399, 6.598, 16.128], [2.605, 1.219, 14.895], [7.014, 7.439, 14.463], [1.226, 0.345, 13.184], [9.948, 0.979, 17.648], [4.821, 6.076, 15.468], [6.726, 0.785, 14.483]]}, "run_times": ["melt and quench of 2 cells with the learned potential PET-MAD, 64 runs (163 atoms): 3,030 to 8,620 s each on 4 vCPUs (AMD EPYC, Intel Xeon).", "r²SCAN relaxation, 128 runs (163 atoms): 146 to 1,236 s each on 16 vCPUs (AMD EPYC, Intel Xeon).", "HSE06 single point, 4 runs (163 atoms): 432 to 804 s each on 16 vCPUs (AMD EPYC)."]}